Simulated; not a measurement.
{"formula": "C28H32Br2CuN8O2", "space_group": "P-1", "property": "magnetic ordering temperature, exchange couplings and magnons", "method": {"name": "r²SCAN+rVV10 fit to collinear orders' energies, with a classical Monte Carlo", "program": "The DFT code and UppASD 6.0.2", "known_error": "Our tests had too few crystals with such spins to give its error."}, "notes": ["These values belong to the calculated collinear order, which may well not be the real one, and another order would have others.", "The couplings are from the energies of collinear orders, with the relaxed crystal held. 12 runs were made, in cells of up to 146 atoms. The k-meshes have 8 to 12 points.", "The remaining notes are on the crystal's structure and ground state.", "Without a U, the gap in r²SCAN+rVV10 of a compound with moments on an open d shell can be several times too narrow.", "r²SCAN+rVV10 can choose the wrong magnetic order, or give one to a crystal that really has none."], "caution": "Some of these results are doubtful; see the notes after them.", "structure": {"cell": {"a": 8.487, "b": 8.713, "c": 10.769, "alpha": 74.49, "beta": 68.17, "gamma": 81.01}, "sites": [["N", "2i", 0.0856, 0.9722, 0.8041], ["N", "2i", 0.1112, 0.7879, 0.0569], ["N", "2i", 0.2682, 0.9024, 0.6182], ["N", "2i", 0.2901, 0.6034, 0.1218], ["H", "2i", 0.0537, 0.3689, 0.9508], ["H", "2i", 0.079, 0.874, 0.2951], ["H", "2i", 0.0906, 0.3761, 0.6442], ["H", "2i", 0.1536, 0.0373, 0.4723], ["H", "2i", 0.1752, 0.396, 0.1328], ["H", "2i", 0.1809, 0.5941, 0.7037], ["H", "2i", 0.2015, 0.345, 0.4037], ["H", "2i", 0.3045, 0.8135, 0.8107], ["H", "2i", 0.2948, 0.1306, 0.0185], ["H", "2i", 0.3227, 0.8503, 0.0932], ["H", "2i", 0.3636, 0.0635, 0.8894], ["H", "2i", 0.4472, 0.4086, 0.1703], ["H", "2i", 0.4716, 0.9023, 0.4361], ["H", "2i", 0.4638, 0.4021, 0.8791], ["H", "2i", 0.5075, 0.7426, 0.2853], ["H", "2i", 0.4992, 0.7734, 0.5855], ["Cu", "1a", 0, 0, 0], ["C", "2i", 0.0346, 0.0481, 0.6942], ["C", "2i", 0.0597, 0.6411, 0.0683], ["C", "2i", 0.1466, 1.0051, 0.5781], ["C", "2i", 0.1701, 0.5248, 0.1095], ["C", "2i", 0.1808, 0.4572, 0.565], ["C", "2i", 0.2266, 0.8847, 0.7542], ["C", "2i", 0.2327, 0.5796, 0.5986], ["C", "2i", 0.2502, 0.7611, 0.0898], ["C", "2i", 0.2438, 0.4391, 0.4304], ["C", "2i", 0.3504, 0.6834, 0.4981], ["C", "2i", 0.3617, 0.5423, 0.3292], ["C", "2i", 0.409, 0.8173, 0.5312], ["C", "2i", 0.4152, 0.6629, 0.3641], ["C", "2i", 0.4222, 0.5321, 0.1811], ["O", "2i", 0.2689, 0.13, 0.9372], ["Br", "2i", 0.3843, 0.1045, 0.1986]], "relaxed_in": "r²SCAN+rVV10", "starting_structure": "a measured one from the Crystallography Open Database"}, "values": {"curie_temperature_K": null}, "ground_state": {"method": "r²SCAN+rVV10", "program": "dft", "energy_above_hull_meV_per_atom": 187, "magnetic_order": "ferromagnetic", "kind_of_order_is_decided_in_this_method": false}, "notes_on_the_results": {"notes": ["The fit is too poor for any of the figures below to be given as a value. Such a misfit comes from couplings of more than two spins, from orbitals that are filled differently in different orders, or from longer couplings than could be fitted.", "They are fitted to E = −Σ J e·e over pairs of unit vectors, so a positive J favours parallel spins. There are 3 couplings, out to 10.8 Å, which take in those of longer bonds. Of the couplings, 2 are too small to tell from none, and taken as none. The fit misses the energies by 0.00 meV per spin, where those energies span 0.00 meV per spin. The spins are Cu 1.0 μB, by the orders' net moments.", "No coupling reaches 0.01 meV, so its spins are as good as free, and there are no values.", "The remaining notes are on the crystal's structure and ground state.", "The magnetic order is undecided, since the lowest states are too close to rank with confidence. The spins lie 8.5 Å or more apart and hardly couple, so they would be paramagnetic at all but the lowest temperatures."]}, "run_times": {"this_property": ["r²SCAN+rVV10 single point, 12 runs (146 atoms, spin-polarised): from 31 s (8 k-points) to 62 s (12 k-points) on 16 vCPUs (AMD EPYC), summing to 8.8 min."]}}